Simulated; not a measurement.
{"formula": "SrCePt2As2", "space_group": "P-3m1", "property": "band gap", "method": {"name": "HSE06, without phonons or spin–orbit coupling", "program": "dft", "known_error": "In our tests HSE06 closed several narrow gaps, of up to 0.3 eV, and an optical one of 0.75 eV. A zero can also be false where the real crystal has a lower symmetry."}, "notes": ["The remaining notes are on the crystal's structure and ground state.", "r²SCAN leaves the 4f electron of trivalent Ce at the Fermi level, which can make an insulator a metal. A partly filled 4f shell has several states in r²SCAN, and a calculation can end in one that is up to 0.1 eV per atom above the lowest.", "r²SCAN can give a metal moments that are too large, or that the real one lacks, and can choose the wrong order."], "caution": "Some of these results are doubtful; see the notes after them.", "values": {"band_gap_eV": 0.0}, "structure": {"cell": {"a": 4.31, "c": 8.46}, "sites": [["Sr", "1a", 0, 0, 0], ["Ce", "1b", 0, 0, 0.5], ["Pt", "2d", "1/3", "2/3", 0.2719], ["As", "2d", "1/3", "2/3", 0.7459]], "relaxed_in": "r²SCAN", "starting_structure": "a calculated one from the Alexandria database"}, "ground_state": {"method": "r²SCAN", "program": "dft", "energy_above_hull_meV_per_atom": 0, "band_gap_eV": 0.0, "band_gap_with_spin_orbit_eV": 0.0, "magnetic_order": "ferromagnetic", "kind_of_order_is_decided_in_this_method": false}, "notes_on_the_results": {"notes": ["Neither spin has a gap at the Fermi level in HSE06.", "HSE06's state is the lower of two that were found with the d or f orbitals filled differently, by 126 meV per atom.", "The remaining notes are on the crystal's structure and ground state.", "The magnetic order is undecided, since the lowest states are too close to rank with confidence."]}, "run_times": {"this_property": ["HSE06 single point with band energies, 2 runs (6 atoms, 196 k-points, bands at 10 k-points, spin-polarised): 7.0 to 7.5 min each on 16 vCPUs (Intel Xeon).", "PBEsol+U single point, 2 runs (6 atoms, 36 k-points, spin-polarised): 10 to 15 s each on 4 vCPUs (Intel Xeon).", "PBEsol+U search for the lowest filling of the orbitals (6 atoms, 36 k-points, spin-polarised, light settings): 16 s on 4 vCPUs (Intel Xeon).", "Together these used 3.9 vCPU-hours."]}}